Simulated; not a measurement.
{"formula": "UPdAs2", "space_group": "P4/nmm", "property": "magnetic ground state among collinear orders", "method": {"name": "r²SCAN", "program": "dft", "known_error": "On compounds of Ce, Yb and the actinides in our tests, it told rightly whether a magnet has a net moment or is an antiferromagnet in 29 of 41, and gave moments to 30 of 43 that have no magnetic order."}, "notes": ["The moments are spins alone, and a site's is that within a sphere whose radius is about 0.4 of its atom's shortest bond.", "A label such as As1 counts that element's sites, in the structure's order.", "The values with spin–orbit coupling rest on a further run, with no atom moved and the spins started along c. All the others leave it out.", "The polarisation is averaged over about 0.1 eV.", "A partly filled 5f shell has several states in r²SCAN, and a calculation can end in one that is up to 0.1 eV per atom above the lowest, with another gap and another ranking of the magnetic orders. In our tests, r²SCAN's volumes for metals with moments on uranium ran from 4% too small to 7% too large.", "The moments on uranium are the spins alone, without the orbital moment, which opposes the spin and is usually as large or larger. The real moments on uranium, and their order, may be quite different, and in many such metals they vanish.", "DFT can miss strong correlation in the 5f bands of uranium, so the real states at the Fermi level may be quite different.", "r²SCAN can give a metal moments that are too large, or that the real one lacks, and can choose the wrong order."], "caution": "Some of these results are doubtful; see the notes after them.", "structure": {"origin_choice": 2, "cell": {"a": 4.002, "c": 9.667}, "sites": [["U", "2c", 0.25, 0.25, 0.2634], ["Pd", "2a", 0.75, 0.25, 0], ["As", "2b", 0.75, 0.25, 0.5], ["As", "2c", 0.25, 0.25, 0.819]], "relaxed_in": "r²SCAN", "starting_structure": "a calculated one from the Materials Project"}, "values": {"magnetic_order": "ferromagnetic", "kind_of_order_is_decided_in_this_method": false, "net_moment_μB_per_formula_unit": 1.63, "magnetisation_T": 0.25, "site_moments_μB": {"U": 1.92, "Pd": -0.26, "As1": -0.06, "As2": -0.13}, "spin_polarisation_at_fermi_level_percent": 54, "with_spin_orbit": {"sizes_of_spin_moments_μB": {"U": 1.72, "Pd": 0.23}, "net_spin_moment_μB_per_formula_unit": 1.47}, "without_it_on_the_same_k_points": {"sizes_of_spin_moments_μB": {"U": 1.91, "Pd": 0.26}, "net_spin_moment_μB_per_formula_unit": 1.61}, "list_of_orders_from_another_structure_or_filling": [{"order": "spins opposed in half of the U–U pairs at 3.98 Å, half at 5.38 Å and half at 5.89 Å", "energy_meV_per_magnetic_atom": -41}, {"order": "spins opposed in none of the U–U pairs at 3.98 Å, none at 5.38 Å and all at 5.89 Å", "energy_meV_per_magnetic_atom": -13.7}, {"order": "parallel spins", "energy_meV_per_magnetic_atom": 0}, {"order": "spins opposed in none of the U–U pairs at 3.98 Å, all at 5.38 Å and all at 5.89 Å", "energy_meV_per_magnetic_atom": 29}, {"order": "spins opposed in all of the U–U pairs at 3.98 Å, half at 5.38 Å and half at 5.89 Å", "energy_meV_per_magnetic_atom": 73}]}, "measured": ["The measured magnetic order is antiferromagnetic, in ferromagnetic layers stacked ++-- along c, at 8.7 K, by neutron diffraction (Murasik et al., Journal of Physics: Condensed Matter, 1990).", "The measured ordered moment of its U atoms is 1.69 μB, at 8.7 K, by neutron diffraction (Murasik et al., Journal of Physics: Condensed Matter, 1990). In U the orbital moment opposes the spin and is often the larger, so the measured moment can't be compared with a calculated spin, and any nearness of the two is chance.", "A real order can be non-collinear, or repeat over a longer distance than any of the few arrangements that are calculated.", "An ordered moment that is measured by neutrons includes the orbital part, and in an antiferromagnet is lowered by zero-point fluctuations of the spins, while a calculated one is the spin within a sphere.", "Measured: ordered moment 1.69 μB (for U, 8.7 K, neutron diffraction)."], "ground_state": {"method": "r²SCAN", "program": "dft", "energy_above_hull_meV_per_atom": 0}, "notes_on_the_results": {"notes": ["By their coarse meshes of k-points, the list's energies can be several meV off.", "The magnetic order is undecided, since an order that lay near or below parallel spins in rougher runs has no final run on this structure. The values are for the lowest that has one. The opposed moments on Pd are too small to count in the order's name, and over 0.5 μB they would make it ferrimagnetic.", "This is the lowest state found from seven collinear starts. The list's distances and energies, per U, are from rougher runs with fewer k-points, on the structure to which parallel spins first relaxed. With the two compared states relaxed and with the full k-points, the best other state lies 6.6 meV per U higher. The list leaves out further states, from +32 up.", "Parallel spins gain 67 meV per U by a distortion that changes the crystal's symmetry, to which an opposed order led. Much of that gain may come from another filling of the f orbitals, and not from the atoms' moves.", "A distortion to a lower symmetry strains the crystal by up to 1.1%, which is averaged out in the structure that is given.", "Another order, which lay 13.7 meV per U below parallel spins in the rougher runs, has no final run on this state's structure. So their lead may be smaller.", "The list is from before parallel spins gained 67 meV per U, so its differences hold much of that gain, and aren't couplings of the spins.", "Spin–orbit coupling takes the ground state's density of states at the Fermi level from 0.43 to 0.52 per eV per atom."]}}